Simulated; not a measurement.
{"material": "amorphous Al₆₈Mg₂₃B₉ oxynitride with 9% N", "nominal_atomic_percent": {"Al": 29.24, "B": 3.87, "Mg": 9.89, "N": 5.13, "O": 51.87}, "how_its_cells_were_made": "The learned potential PET-MAD-S 1.6 cooled 6 melts of about 100 atoms (starting temperature 3200 to 3800 K) at 89 to 100 K/ps, with its pressure corrected to DFT's, to 45% of their starting temperature, and then to 300 K in a few ps. VASP, in r²SCAN+rVV10 without spin, then relaxed each glass's atoms and volume at 0 K. Springs kept the hot anions from pairing. So fast a quench leaves more disorder than a real glass has, and the composition may really crystallise or unmix.", "cell": "Number 6 of 6. One cell's values scatter about the glass's.", "atoms_in_the_cell": {"Al": 29, "B": 4, "Mg": 10, "N": 5, "O": 52}, "structure": {"method": "A learned potential's quench, last relaxed in r²SCAN+rVV10 by our DFT code.", "cubic_cell_side_angstrom": 10.295, "positions_angstrom": {"Al": [[2.15, 3.34, 7.52], [2.92, 7.29, 4.44], [5.97, 6.49, 3.86], [4.96, 2.78, 3.68], [2.18, 0.75, 9.57], [8.73, 2.04, 7.03], [7.24, 2.53, 1.31], [0.78, 6.44, 2.1], [0.07, 8.95, 8.87], [5.01, 1.49, 9.9], [6.71, 4.12, 6.1], [3.29, 6.25, 7.13], [0.16, 8.1, 5.88], [1.29, 9.28, 3.21], [10.14, 2.1, 2.68], [8.13, 7.11, 5.2], [0.79, 5.21, 5.34], [5.64, 7.2, 10.19], [6.26, 7.12, 7.38], [7.65, 9.73, 5.68], [8.27, 7.49, 9.2], [4.88, 4.47, 8.49], [2.4, 9.58, 6.63], [7.22, 10.24, 2.4], [5.16, 4.29, 1.0], [2.86, 2.12, 4.92], [3.8, 6.31, 1.86], [4.51, 9.37, 7.94], [4.04, 9.5, 1.5]], "B": [[0.35, 6.0, 9.8], [0.61, 1.5, 5.15], [7.99, 5.43, 1.02], [9.56, 4.69, 2.93]], "Mg": [[7.4, 0.42, 8.83], [2.31, 4.22, 10.13], [10.2, 2.86, 9.83], [4.86, 9.73, 4.22], [9.31, 5.16, 7.47], [2.09, 3.81, 2.69], [8.58, 7.59, 2.09], [9.72, 10.14, 1.2], [5.17, 1.62, 6.68], [7.92, 2.05, 4.26]], "N": [[9.14, 5.58, 1.89], [8.39, 1.48, 2.23], [9.78, 6.4, 5.79], [10.08, 7.22, 9.45], [5.79, 8.24, 8.75]], "O": [[2.85, 10.19, 8.26], [9.09, 8.86, 5.17], [5.0, 5.88, 7.24], [0.47, 0.42, 2.76], [5.52, 9.89, 2.23], [0.83, 3.96, 6.57], [7.72, 6.31, 7.98], [1.65, 8.51, 4.88], [1.34, 5.9, 0.51], [4.56, 3.19, 9.84], [9.06, 3.57, 3.47], [3.33, 2.54, 6.56], [2.44, 6.63, 2.87], [8.08, 9.21, 1.32], [6.66, 1.41, 0.13], [3.45, 3.62, 4.01], [7.34, 4.25, 0.76], [8.61, 9.17, 8.75], [0.23, 8.07, 2.41], [1.1, 2.41, 4.17], [9.05, 1.84, 8.71], [0.75, 2.97, 1.4], [3.62, 0.58, 0.39], [5.81, 3.44, 7.44], [4.62, 7.54, 4.3], [5.65, 2.93, 2.08], [8.34, 3.67, 6.55], [0.58, 5.09, 3.44], [4.2, 1.28, 4.16], [0.74, 9.02, 7.24], [2.41, 5.99, 5.58], [1.66, 0.77, 5.64], [7.45, 7.37, 3.58], [7.02, 0.13, 4.21], [3.21, 7.96, 7.26], [3.39, 4.62, 1.38], [5.19, 5.53, 9.94], [6.27, 2.96, 4.83], [5.32, 0.65, 8.41], [0.01, 4.77, 9.23], [4.26, 9.93, 6.18], [6.9, 8.17, 6.11], [4.28, 7.76, 0.93], [0.72, 10.17, 10.02], [2.96, 9.31, 2.83], [6.8, 5.68, 5.26], [1.79, 2.47, 9.08], [2.98, 4.8, 8.24], [7.47, 6.67, 0.45], [7.43, 0.83, 6.75], [9.61, 1.49, 5.51], [5.39, 5.69, 2.39]]}}, "density": {"method": "The volume that VASP's r²SCAN+rVV10 gave after the learned potential's quench.", "known_error": "It was 4% from the measured density (root mean square) in 45 oxide glasses and dense films.", "g_per_cm3": 3.0}, "thermal_conductivity": {"method": "Calculated by the harmonic theory of Allen and Feldman, in r²SCAN+rVV10 without spin, by our plane-wave PAW DFT code. That relaxed the cell's atoms again at its volume, to 0.003 eV/Å, and found its force constants by perturbation theory, at 500 eV and Γ. They were interpolated to 4×4×4 wavevectors, with the long-ranged forces of the Born charges. A mode's diffusivity sums its couplings to the others by the heat flux, and we gave that sum's delta function a Gaussian's standard deviation of 1.5 meV, which is four spacings of the lower half of the modes. The modes have Bose–Einstein statistics, and the structure is frozen at every temperature. Anharmonicity, the long free paths of sound waves, any electrons' heat and a film's interfaces are left out.", "known_error": "It usually reads low, and it failed its check on films. For about 55 bulk oxide glasses at room temperature, it gave a median 0.8 of the measured value, and 0.65 to 1.1 for eight in ten. About a quarter of those were measured as diffusivities, which we multiplied by our own heat capacities. For 19 oxide and nitride films the median was 0.8 too, but that range was 0.5 to 1.6, and it predicted the changes between one laboratory's films no better than assuming none. In–Zn and In–Ga–Zn oxides read 0.45 to 0.75, and no oxide of Hf or Zr could be checked. Other temperatures are nearly unchecked, and the cold values can be much lower still, as Si₃N₄'s was at 100 K.", "at_300_k_w_per_m_k": 1.46, "along_x_y_and_z_at_300_k_w_per_m_k": [1.57, 1.44, 1.38], "by_temperature_w_per_m_k": {"100 K": 0.603, "150 K": 0.932, "200 K": 1.17, "250 K": 1.34, "300 K": 1.46, "400 K": 1.61, "500 K": 1.7, "600 K": 1.76}}, "dielectric_response": {"method": "Perturbation theory in r²SCAN+rVV10 by our DFT code, on a shifted 2×2×2 mesh, with the ions' part from the harmonic modes at Γ. One soft mode can dominate that part in a cell.", "known_error": "These weren't themselves checked against measurements. In 356 oxide cells both constants were a median 2% above those of a method in VASP, whose static constant erred by about 25% against measured oxides. That one was 1.6 to 1.8 times too high for five of nine films with much La or Zr, and only 0.4 to 0.6 of the four highest measured constants, those of Nb₂O₅, SrTa₂O₆, LaLuO₃ and a bismuth borate.", "electronic_dielectric_constant": 2.9, "static_dielectric_constant": 10.7, "mean_born_charges_e": {"Al": 2.68, "B": 2.13, "Mg": 2.06, "N": -2.1, "O": -1.85}}, "run_times": ["r²SCAN+rVV10 relaxation, perturbation theory with a field and Allen–Feldman sums in our DFT code (100 atoms): 371 s on 16 vCPUs (AMD EPYC)."]}